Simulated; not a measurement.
{"formula": "Bi2ZnB2O7", "space_group": "Pba2", "property": "relaxed structure and ground state", "method": {"name": "rev-vdW-DF2", "program": "VASP 6.6.1", "in_general": "The crystal is relaxed with density functional theory in VASP, a plane-wave PAW code, using rev-vdW-DF2, a nonlocal van der Waals functional, with spin. DFT starts from a learned potential's guess (PET-MAD or PET-OMat) where that lies near the starting structure, and from the starting structure too where the guess goes far. A few collinear magnetic orders are tried wherever a moment survives, and the relaxation keeps the starting symmetry unless such an order lowers it. All this is at 0 K, for perfectly ordered crystals, without zero-point energy, spin–orbit coupling or a Hubbard U. VASP gives the energies, forces and stresses, and our own optimiser moves the atoms and the cell, with the stress corrected for the finite cutoff.", "caveats": ["Spin–orbit coupling, which is left out, may narrow this gap. In our tests on 266 insulators with bismuth, pooled over methods from PBE and r²SCAN to hybrids and G₀W₀, it took 0.45 eV off the gap in the median, and up to 1.7."]}, "structure": {"cell": {"a": 10.864, "b": 10.997, "c": 4.926}, "sites": [["Bi", "4c", 0.0135, 0.1854, 0], ["Bi", "4c", 0.1785, 0.5289, -0.0027], ["Zn", "4c", 0.241, 0.2574, 0.5105], ["B", "4c", 0.014, 0.6277, 0.4541], ["B", "4c", 0.116, 0.9783, 0.5004], ["O", "2a", 0, 0, 0.6256], ["O", "2b", 0, 0.5, 0.3601], ["O", "4c", 0.0195, 0.6396, 0.7504], ["O", "4c", 0.0877, 0.2983, 0.3299], ["O", "4c", 0.129, 0.6739, 0.3116], ["O", "4c", 0.1342, 0.0175, 0.2421], ["O", "4c", 0.1972, 0.9137, 0.6531], ["O", "4c", 0.1998, 0.1723, 0.8424]], "relaxed_in": "rev-vdW-DF2", "starting_structure": "a measured one from the Crystallography Open Database", "before_relaxation": {"space_group": "Pba2", "cell": {"a": 10.823, "b": 11.016, "c": 4.884}, "sites": [["Bi", "4c", 0.0155, 0.1881, 0], ["Bi", "4c", 0.1813, 0.5331, 0.002], ["Zn", "4c", 0.2403, 0.2593, 0.5101], ["B", "4c", 0.0143, 0.626, 0.4534], ["B", "4c", 0.1162, 0.9792, 0.4934], ["O", "2a", 0, 0, 0.6204], ["O", "2b", 0, 0.5, 0.3654], ["O", "4c", 0.0214, 0.6423, 0.7556], ["O", "4c", 0.0863, 0.3003, 0.3263], ["O", "4c", 0.1303, 0.672, 0.3135], ["O", "4c", 0.1362, 0.0229, 0.2442], ["O", "4c", 0.1957, 0.912, 0.6478], ["O", "4c", 0.1997, 0.1749, 0.8457]]}}, "values": {"volume_Å3_per_atom": 12.26, "density_g_per_cm3": 6.96, "formation_energy_eV_per_atom": -1.913, "band_gap_eV": 2.47, "least_direct_gap_eV": 2.64, "magnetic_order": "none"}, "measured": ["Measured at an unlisted temperature: a = 10.823 Å, b = 11.016 Å and c = 4.884 Å (Li et al., Crystal Growth & Design, 2009; COD 4509555). The relaxed volume is 1.1% larger. In the measured cell, the relaxed fractional coordinates put every atom within 0.07 Å of its measured place."], "notes_on_the_results": {"notes": ["Relaxed Bi₂ZnB₂O₇: space group Pba2, 48 atoms in the primitive cell, 12.26 Å³ per atom, 6.96 g/cm³", "Neighbours: Bi1 has 8 O at 2.17 to 3.06 Å [2 more O at 3.62 to 3.70 Å]. Bi2 has 6 O at 2.19 to 2.66 Å [2 more O at 3.09 to 3.18 Å]. Zn has 4 O (2 at 1.94, 1 at 1.95 and 1 at 1.97 Å) [ZnO₄ tetrahedron, angles 101 to 120°]. B1 has 4 O at 1.47 to 1.52 Å. B2 has 3 O (2 at 1.36 and 1 at 1.42 Å). O1 and O2 have 2 B at 1.42 to 1.49 Å (129 to 144° apart) and 2 Bi at 2.66 to 2.75 Å. O3 has 1 B at 1.47 Å and 2 Bi at 2.31 and 2.44 Å. O4 has 1 B at 1.50 Å, 1 Zn at 1.94 Å (B–O–Zn 125°) and 1 Bi at 2.20 Å. O5 has 1 B at 1.52 Å, 1 Zn at 1.95 Å (B–O–Zn 121°) and 2 Bi at 2.29 and 2.67 Å. O6 has 1 B at 1.36 Å and 3 Bi (1 at 2.37, 1 at 2.56 and 1 at 3.00 Å). O7 has 1 B at 1.36 Å, 1 Zn at 1.97 Å (B–O–Zn 119°) and 1 Bi at 2.51 Å. O8 has 1 Zn at 1.94 Å and 2 Bi at 2.17 and 2.19 Å. The shortest Bi–B distance is 3.05 Å, Bi–Zn 3.54 Å and Bi–Bi 3.76 Å.", "Formation energy: −1.913 eV per atom, from rhombohedral Bi (space group R-3m), hcp Zn (space group P6_3/mmc), α-rhombohedral B (space group R-3m) and O₂ molecules.", "Magnetism: no moments survive from a start with parallel spins.", "Band gap (rev-vdW-DF2): 2.47 eV, indirect, from a point near k = (0.22, 0, 0) to the zone-boundary point k = (0, 0, 0.5). The least direct gap is 2.64 eV, at the zone-boundary point k = (0, 0, 0.5). Spin–orbit coupling, which is left out, may narrow this gap. In our tests on 266 insulators with bismuth, pooled over methods from PBE and r²SCAN to hybrids and G₀W₀, it took 0.45 eV off the gap in the median, and up to 1.7. Here k is in the reciprocal axes of the conventional cell."]}, "run_times": {"this_calculation": ["The learned potential PET-MAD, first guess at the structure, which DFT may not use (48 atoms): 22 s on 4 vCPUs (AMD EPYC).", "VASP, rev-vdW-DF2 single point, 2 runs (48 atoms): 5.5 min (8 k-points, spin-polarised, light settings) and 9.6 min (32 k-points) on 32 vCPUs.", "The learned potential PET-OMat, finite-difference Hessian to precondition DFT's relaxation (48 atoms): 17 s on 4 vCPUs (AMD EPYC).", "VASP, rev-vdW-DF2 relaxation (48 atoms, 8 k-points, 4 steps): 14 min on 32 vCPUs (Intel Xeon).", "VASP, rev-vdW-DF2 single point with band energies (48 atoms, 24 k-points, bands at 72 k-points): 20 min on 32 vCPUs (AMD EPYC).", "Together these used 26 vCPU-hours."]}}